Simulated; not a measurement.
{"formula": "Sc2In3Al", "space_group": "Cmmm", "property": "relaxed structure and formation energy", "method": {"name": "r²SCAN", "program": "dft", "known_error": "On alloys and other crystals with few anions or none in our tests, it missed measured formation enthalpies by 0.05 eV per atom and volumes by 1.5% on average. Its competing phases and elements may have used any of our builds. Put on one zero, their energies agreed within 0.13 meV per atom in nine of ten, but about one magnetic run in fifty ended in another state."}, "notes": ["A learned potential took the relaxation's first steps, and DFT finished it. No distortion of lower symmetry was looked for, except any that an order of spins or orbitals brings, so the crystal may be unstable against one.", "The hull is built from a list of measured and predicted phases of these elements, in the same method. Most of those were relaxed by a learned potential and then loosely by DFT, which in a few left the potential's cell as it was.", "In our tests the cohesive energies of 22 transition metals missed by 0.4 eV per atom on average, and a compound carries its elements' errors in proportion.", "The states at the Fermi level are averaged over about 0.1 eV.", "A label such as In1 counts that element's sites, in the structure's order.", "The formation energy is relative to hcp Sc (ferromagnetic in r²SCAN, unlike the real metal; the moments lower that metal by about 40 meV per Sc atom), tetragonal In and fcc Al.", "Our list of phases has no other structure of this formula, so none was compared."], "values": {"formation_energy_eV_per_atom": -0.443, "energy_above_hull_meV_per_atom": 40, "cohesive_energy_eV_per_atom": 3.58, "band_gap_eV": 0.0, "states_at_fermi_level_per_eV_per_atom": 0.48, "unenhanced_sommerfeld_coefficient_mJ_per_K2_per_mol_of_atoms": 1.12, "density_g_per_cm3": 5.98, "volume_Å3_per_atom": 21.37, "magnetic_order": "none", "dimensions_of_bonding": 3, "is_polar": false, "nearest_neighbours_Å": {"Sc–Al": 2.99, "In–In": 3.01, "Sc–In": 3.01}, "neighbours": {"Sc": "2 Al at 2.99 Å, 8 In (2 at 3.01, 4 at 3.11 and 2 at 3.21 Å) and 2 Sc at 3.37 Å [cuboctahedron]", "In1": "4 Sc at 3.01 Å, 4 Al at 3.10 Å and 4 In at 3.16 Å [cuboctahedron]", "In2": "4 In (2 at 3.01 and 2 at 3.16 Å), 6 Sc (4 at 3.11 and 2 at 3.21 Å) and 2 Al at 3.18 Å [cuboctahedron]", "Al": "4 Sc at 2.99 Å and 8 In (4 at 3.10 and 4 at 3.18 Å) [cuboctahedron]"}, "lowest_mixture_of_other_formulas": [{"formula": "ScIn2", "space_group": "Cmmm", "share_of_atoms": 0.75, "formation_energy_eV_per_atom": -0.467, "structure_is_from": "the Materials Project"}, {"formula": "ScAl2", "space_group": "Fd-3m", "share_of_atoms": 0.25, "formation_energy_eV_per_atom": -0.53, "structure_is_from": "the Materials Project"}], "energy_above_that_mixture_meV_per_atom": 40}, "structure": {"cell": {"a": 4.365, "b": 13.301, "c": 4.416}, "sites": [["Sc", "4i", 0, 0.3467, 0], ["In", "2c", 0.5, 0, 0.5], ["In", "4j", 0, 0.172, 0.5], ["Al", "2a", 0, 0, 0]], "relaxed_in": "r²SCAN", "before_relaxation": {"source": "a calculated one, made by putting other elements into a structure from the Materials Project or the Crystallography Open Database and relaxing it with the learned potential PET-OMat", "space_group": "Cmmm", "cell": {"a": 4.379, "b": 13.345, "c": 4.455}, "sites": [["Sc", "4i", 0, 0.3467, 0], ["In", "2c", 0.5, 0, 0.5], ["In", "4j", 0, 0.1707, 0.5], ["Al", "2a", 0, 0, 0]]}}, "notes_on_the_results": {"notes": ["No lower state came from starting with parallel or opposed spins."]}, "run_times": {"relaxation_and_ground_state": ["The learned potential PET-MAD, first guess at the structure, which DFT may not use (6 atoms): 13 s on 4 vCPUs (Intel Xeon).", "r²SCAN single point, 13 runs: from 6 s (6 atoms, 240 k-points, light settings) to 16 s (12 atoms, 135 k-points, spin-polarised, light settings) on 4 vCPUs (AMD EPYC), summing to 2.2 min.", "r²SCAN single point (12 atoms, 144 k-points, spin-polarised, light settings): 8 s on 16 vCPUs (AMD EPYC).", "r²SCAN relaxation (6 atoms, 288 k-points, 5 steps): 17 s on 4 vCPUs (AMD EPYC).", "r²SCAN relaxation (6 atoms, 672 k-points, 5 steps): 12 s on 16 vCPUs (AMD EPYC).", "r²SCAN single point with band energies (6 atoms, 324 k-points, bands at 286 k-points): 7 s on 16 vCPUs (AMD EPYC).", "Together these used 18 vCPU-minutes."]}}